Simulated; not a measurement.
{"formula": "BaAg2Sb2", "space_group": "P4/nmm", "property": "plasma frequency and Fermi velocity", "method": {"name": "r²SCAN+rVV10", "program": "The DFT code and BoltzTraP2 26.3.1", "known_error": "In our tests on 28 metals, its plasma frequencies missed the measured ones by 13% in the median and were mostly too high, most of all in the magnets Fe and FeSn, at 1.7 and 2.6 times the measured."}, "notes": ["BoltzTraP2 interpolated the bands from 1530 irreducible k-points. The sums over the Fermi surface are at 300 K, without spin–orbit coupling. The plasma frequency is Drude's, unscreened. All electrons are taken to have one mean free path λ, which isn't calculated. Correlations that make electrons heavier are left out."], "structure": {"origin_choice": 2, "cell": {"a": 4.807, "c": 11.6}, "sites": [["Ba", "2c", 0.25, 0.25, 0.2419], ["Ag", "2a", 0.75, 0.25, 0], ["Ag", "2c", 0.25, 0.25, 0.6338], ["Sb", "2b", 0.75, 0.25, 0.5], ["Sb", "2c", 0.25, 0.25, 0.8682]], "relaxed_in": "r²SCAN+rVV10", "starting_structure": "a calculated one, made by putting other elements into a structure from the Materials Project or the Crystallography Open Database and relaxing it with the learned potential PET-OMat"}, "values": {"plasma_frequency_eV": 4.17, "rms_fermi_velocity_1e5_m_per_s": 7.3, "resistivity_times_mean_free_path_1e-16_ohm_m2": 22.5, "lowest_plasma_frequency_eV": 1.98, "highest_plasma_frequency_eV": 4.91, "resistivity_times_mean_free_path_along_best_axis_1e-16_ohm_m2": 16.7, "resistivity_times_mean_free_path_along_worst_axis_1e-16_ohm_m2": 72.7}, "ground_state": {"method": "r²SCAN+rVV10", "program": "dft", "energy_above_hull_meV_per_atom": 6, "magnetic_order": "none"}, "notes_on_the_results": {"notes": ["The plasma frequency is 4.91 eV in the ab plane and 1.98 along c, with a root mean square of 4.17. On their own k-mesh, these sums have 0.33 states per eV and atom at the Fermi level.", "The resistivity times λ is 16.7 × 10⁻¹⁶ Ω m² in the ab plane and 72.7 along c, with a harmonic mean of 22.5.", "The remaining notes are on the crystal's structure and ground state.", "The crystal's relaxation began in space group P2_1/m with 10 atoms in the primitive cell, and ended within 0.03 Å of the higher symmetry of space group P4/nmm.", "The crystal lies 6 meV per atom above another structure of this formula, one from our own calculations in space group C2/m."]}, "run_times": {"this_property": ["r²SCAN+rVV10 single point with band energies, 8 runs (10 atoms, 168 k-points): from 11 s (bands at 220 k-points) to 35 s (bands at 320 k-points) on 16 vCPUs (AMD EPYC), summing to 3.2 min.", "BoltzTraP2, band interpolation and Boltzmann transport, 4 runs (10 atoms, 6 bands): from 6 s (86 irreducible k-points) to 12 s (1,530 irreducible k-points) on 4 vCPUs (AMD EPYC), summing to 33 s.", "Together these used 54 vCPU-minutes."]}}